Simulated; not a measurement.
{"formula": "SeO2", "space_group": "Pmc2_1", "property": "electronic permittivity and Born charges", "method": {"name": "HSE06 perturbation theory, with the ions held, on the structure from r²SCAN+rVV10", "program": "dft", "known_error": "In our tests of HSE06 on 19 crystals without moments, the electronic permittivity was typically 2% from the measured one, and at worst 35% too low."}, "notes": ["The indices and the reflectance, at normal incidence, hold well below the gap and above the vibrations, and the polarisability is by Clausius and Mossotti's relation. A single permittivity is a mean over directions, and the single index and the reflectance follow from the mean electronic permittivity. The principal indices are listed lowest first, and the birefringence is their spread.", "Tensors have x along a and y in the plane of a and b, and a Born tensor is that of the atom at its site's listed position, with a row for each direction of the field. An element's sites are numbered in the structure's order.", "The structure's stability wasn't tested in HSE06.", "The remaining notes are on the crystal's structure and ground state.", "The gap in r²SCAN+rVV10 is typically 20 to 30% too narrow, by our tests."], "structure": {"cell": {"a": 5.082, "b": 4.488, "c": 7.329}, "sites": [["Se", "2a", 0, 0.1265, 0], ["Se", "2b", 0.5, 0.2542, 0.3788], ["O", "2a", 0, 0.268, 0.205], ["O", "2b", 0.5, 0.3907, 0.9222], ["O", "4c", 0.2506, 0.1493, 0.5427]], "relaxed_in": "r²SCAN+rVV10", "starting_structure": "a calculated one from the Materials Project"}, "values": {"electronic_permittivity": 3.78, "refractive_index": 1.94, "principal_refractive_indices": [1.802, 1.921, 2.099], "birefringence": 0.297, "reflectance_below_the_gap": 0.103, "electronic_polarisability_Å3_per_formula_unit": 4.8, "electronic_permittivity_tensor": [[4.4, 0, 0], [0, 3.69, 0], [0, 0, 3.25]], "born_charges_e": [{"site": "Se1", "mean": 3.51, "tensor": [[4.4, 0, 0], [0, 3.33, -0.02], [0, 1.24, 2.79]]}, {"site": "Se2", "mean": 3.58, "tensor": [[4.42, 0, 0], [0, 3.6, -0.84], [0, -0.36, 2.71]]}, {"site": "O1", "mean": -1.67, "tensor": [[-1.43, 0, 0], [0, -1.1, -0.65], [0, -0.11, -2.47]]}, {"site": "O2", "mean": -1.64, "tensor": [[-1.36, 0, 0], [0, -2.73, 0.59], [0, -0.15, -0.83]]}, {"site": "O3", "mean": -1.89, "tensor": [[-3.02, -1.54, 0.8], [-1.1, -1.54, 0.33], [0.59, 0.5, -1.1]]}]}, "measured": ["Measured on SeO2 (P42/mbc): refractive index 1.76 (at 589 nm).", "Measured on SeO2 (P42/mbc): size of the birefringence 0.03 (at 589 nm)."], "ground_state": {"method": "r²SCAN+rVV10", "program": "dft", "energy_above_hull_meV_per_atom": 0, "magnetic_order": "none"}, "run_times": {"this_property": ["HSE06 single point (12 atoms, 18 k-points): 18 s on 16 vCPUs (Intel Xeon).", "HSE06 DFPT permittivity and Born charges with their ground state, 2 runs (12 atoms): 6.6 min (18 k-points) and 9.9 min (64 k-points) on 16 vCPUs (AMD EPYC).", "Together these used 4.5 vCPU-hours."]}}